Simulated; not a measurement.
{"formula": "AgHgVO4", "space_group": "C2", "property": "Seebeck coefficient against doping and temperature", "of": {"carriers": "holes"}, "method": {"name": "Boltzmann equation at a constant relaxation time, on HSE06's bands with spin–orbit coupling, as our own script fitted them to its levels and r²SCAN's", "program": "The DFT code and BoltzTraP2 26.3.1", "known_error": "In our only tests with gaps over 1 eV in r²SCAN, on three oxides and TiCoSb, whose gaps reach 2.2 eV, it fell short of all 14 measured coefficients, typically by a third."}, "notes": ["BoltzTraP2 interpolated the bands from 265 k-points that symmetry leaves distinct, and misses further points near the edges by about 1 meV.", "Each mass is that of one parabolic band with as many holes and the same conductivity or Seebeck coefficient.", "While one sign of carrier conducts, the coefficient depends on how the relaxation time changes with energy, and not on its length. The second set of values has scattering in proportion to the density of states, which in doped crystals missed measurements by more, nearly always falling short, and sometimes had the wrong sign.", "The highest power factor is sought among the dopings of 10¹⁷ to 10²¹ per cm³ that give the coefficient the carriers' own sign, and leave the Fermi level within 0.5 eV of the gap.", "Doping only moves the Fermi level in the static crystal's bands, which is crude at 10²¹ per cm³. Phonon drag and polarons are left out, and whether the crystal can be so doped or so heated isn't calculated.", "The remaining notes are on the crystal's structure and ground state.", "A real form can lie above another if it is made at high pressure or temperature. DFT can also misrank two forms, as r²SCAN puts rutile above anatase, and hcp Co above bcc.", "r²SCAN puts Cu's and Ag's filled d levels too high, so such a compound's gap is typically 0.8 to 1.5 eV too narrow, and can close."], "caution": "Some of these results are doubtful; see the notes after them.", "structure": {"cell": {"a": 10.321, "b": 5.438, "c": 7.158, "beta": 98.43}, "sites": [["Ag", "4c", 0.1331, 0, 0.2173], ["Hg", "2a", 0, 0.5253, 0], ["Hg", "2b", 0, 0.4858, 0.5], ["V", "4c", 0.187, 0.9894, 0.7283], ["O", "4c", 0.1355, 0.1364, 0.5239], ["O", "4c", 0.117, 0.1157, 0.9029], ["O", "4c", 0.1379, 0.5419, 0.2328], ["O", "4c", 0.1434, 0.6827, 0.7146]], "relaxed_in": "r²SCAN", "starting_structure": "a measured one from the Crystallography Open Database"}, "values": {"net_doping_per_cm3": [1e+18, 1e+19, 1e+20, 1e+21], "seebeck_coefficient_microvolt_per_K": {"300 K": [662, 464, 268, 92], "600 K": [733, 535, 337, 145], "900 K": [770, 572, 374, 178]}, "seebeck_coefficient_with_scattering_by_density_of_states_microvolt_per_K": {"300 K": [612, 415, 226, 71], "600 K": [699, 501, 304, 118], "900 K": [737, 539, 341, 146]}, "seebeck_coefficient_by_axis_microvolt_per_K": {"best conducting": {"300 K": [666, 468, 272, 97], "600 K": [739, 541, 343, 151], "900 K": [774, 576, 378, 181]}, "second": {"300 K": [650, 452, 255, 69], "600 K": [710, 511, 313, 119], "900 K": [750, 552, 354, 161]}, "third": {"300 K": [671, 474, 288, 142], "600 K": [772, 574, 376, 176], "900 K": [797, 598, 400, 197]}}, "conductivity_over_relaxation_time_1e18_per_ohm_m_s": {"300 K": [0.013, 0.13, 1.3, 12], "600 K": [0.012, 0.12, 1.2, 11], "900 K": [0.01, 0.1, 1.0, 9.3]}, "conductivity_over_relaxation_time_by_axis_1e18_per_ohm_m_s": {"best conducting": {"300 K": [0.027, 0.27, 2.7, 26], "600 K": [0.025, 0.25, 2.5, 24], "900 K": [0.022, 0.22, 2.2, 21]}, "second": {"300 K": [0.011, 0.11, 1.1, 8.8], "600 K": [0.0088, 0.087, 0.86, 7.1], "900 K": [0.0068, 0.068, 0.67, 5.7]}, "third": {"300 K": [0.0012, 0.012, 0.12, 1.4], "600 K": [0.0014, 0.014, 0.14, 1.6], "900 K": [0.0014, 0.014, 0.14, 1.4]}}, "fermi_level_below_the_valence_band_top_eV": {"300 K": [-0.13, -0.07, -0.01, 0.09], "600 K": [-0.32, -0.2, -0.08, 0.07], "900 K": [-0.53, -0.35, -0.17, 0.03]}, "conductivity_mass_in_electron_masses": {"300 K": [2.1, 2.1, 2.2, 2.4], "600 K": [2.4, 2.4, 2.4, 2.6], "900 K": [2.8, 2.8, 2.8, 3.0]}, "seebeck_mass_in_electron_masses": {"300 K": [3.7, 3.7, 3.6, 3.3], "600 K": [3.2, 3.2, 3.2, 2.9], "900 K": [2.8, 2.8, 2.8, 2.6]}, "highest_power_factor_over_relaxation_time_1e10_W_per_m_K2_s": {"300 K": 12, "600 K": 23, "900 K": 29}, "doping_at_that_power_factor_per_cm3": {"300 K": 4e+20, "600 K": 7e+20, "900 K": 1e+21}, "seebeck_coefficient_at_that_power_factor_microvolt_per_K": {"300 K": 160, "600 K": 173, "900 K": 181}, "gap_of_these_bands_eV": 2.76}, "ground_state": {"method": "r²SCAN", "program": "dft", "energy_above_hull_meV_per_atom": 28, "magnetic_order": "none"}, "notes_on_the_results": {"notes": ["The bands are r²SCAN's, corrected by a fit to HSE06's own levels at 38 k-points. Near the edges the fit misses a point that is left out of it by about 2 meV, on average.", "The bands have a gap of 2.76 eV, against a gap of 1.64 eV in r²SCAN with spin–orbit coupling.", "Within 0.3 eV of their top, the valence bands have maxima at a point near k = (0, 0.52, 0.5) (2 valleys, in one spin–orbit branch), at the zone-boundary point k = (0.5, 0.5, −0.5) (one valley, in one spin–orbit branch, 0.02 eV lower), at the zone-boundary point k = (0.5, 0.5, −0.5) (one valley, in one spin–orbit branch, 0.28 eV lower) and at the zone-boundary point k = (0.5, 0.5, −0.5) (2 valleys, in one spin–orbit branch, 0.28 eV lower). Here k is in the reciprocal axes of the conventional cell. Valleys with a barrier of under 15 meV between them count as one. Where the coupling parts the spins, a valley that is named for a point may lie beside it.", "The values without an axis are for grains of all orientations side by side. In so low a symmetry the axes are the conductivity's principal ones, which are found anew at each doping and temperature. It can conduct under 5% as well along the third as it does at best, so the coefficient there is of little use.", "The remaining notes are on the crystal's structure and ground state.", "The crystal lies 28 meV per atom above another structure of this formula, one from our own calculations in space group P-1."]}, "run_times": {"this_property": ["r²SCAN+SOC single point with band energies, 6 runs (14 atoms, 50 k-points): from 17 s (bands at 67 k-points) to 48 s (bands at 69 k-points) on 16 vCPUs, summing to 3.1 min.", "Gaussian-process model of a hybrid's correction to the bands, 3 runs: 2 to 3 s each on 4 vCPUs (AMD EPYC), summing to 8 s.", "HSE06+SOC single point with band energies, 2 runs (14 atoms, 18 k-points, light settings): 4.2 min (bands at 18 k-points) and 5.0 min (bands at 12 k-points) on 16 vCPUs (Intel Xeon).", "BoltzTraP2, band interpolation and Boltzmann transport (14 atoms, 18 bands, 265 irreducible k-points): 7 s on 4 vCPUs (AMD EPYC).", "BoltzTraP2, band interpolation and search for valleys (14 atoms, 18 bands, 265 irreducible k-points): 3 s on 4 vCPUs (AMD EPYC).", "Together these used 3.3 vCPU-hours."]}}